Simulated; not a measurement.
{"formula": "Rb2Si2O5", "space_group": "C2/c", "property": "band gap", "method": {"name": "HSE06, without phonons or spin–orbit coupling, but for the values that name the coupling", "program": "dft"}, "caution": "The crystal's structure or ground state is in some doubt; see the notes after the results.", "structure": {"cell": {"a": 10.142, "b": 8.417, "c": 14.752, "beta": 89.79}, "sites": [["Rb", "8f", 0.0799, 0.1132, 0.1038], ["Rb", "8f", 0.1512, 0.4004, 0.5727], ["Si", "8f", 0.1142, 0.2056, 0.8191], ["Si", "8f", 0.1394, 0.4122, 0.2941], ["O", "4e", 0, 0.3482, 0.25], ["O", "4e", 0, 0.8632, 0.25], ["O", "8f", 0.0814, 0.1684, 0.9211], ["O", "8f", 0.1307, 0.3943, 0.7959], ["O", "8f", 0.1683, 0.3349, 0.3888], ["O", "8f", 0.2466, 0.3767, 0.2127]], "relaxed_in": "r²SCAN", "starting_structure": "a calculated one from the Materials Project"}, "values": {"band_gap_eV": 5.78, "gap_type": "direct", "valence_top_at": "Γ", "conduction_bottom_at": "Γ", "least_direct_gap_eV": 5.78, "band_gap_with_spin_orbit_eV": 5.78}, "ground_state": {"method": "r²SCAN", "program": "dft", "energy_above_hull_meV_per_atom": 10, "band_gap_eV": 4.76, "magnetic_order": "none"}, "notes_on_the_results": {"notes": ["Spin–orbit coupling doesn't change the gap in r²SCAN on this structure, and so is taken not to change HSE06's.", "The remaining notes are on the crystal's structure and ground state.", "The crystal's relaxation moved far from the starting structure.", "The crystal lies 10 meV per atom above another structure of this formula, one built by analogy with a form of Cs₂Si₂O₅, in space group P2_1/c."], "on_the_method": {"known_error": "In our tests on crystals other than halides to which it gave 4 to 6 eV, HSE06 missed 14 measured band gaps by 0.4 eV on average, nearly always too narrow, and 28 edges of absorption by as much, either way."}}, "run_times": {"this_property": ["HSE06 single point with band energies (36 atoms, 16 k-points, bands at 3 k-points): 26 s on 32 vCPUs (AMD EPYC).", "r²SCAN+SOC single point with band energies (36 atoms, 16 k-points, with a search for the band edges over many further k-points): 29 s on 16 vCPUs (AMD EPYC).", "Together these used 22 vCPU-minutes.", "Of these, the runs added for a study of the band edges with spin–orbit coupling (methods run: r²SCAN+SOC) used 7.7 vCPU-minutes.", "A calculation may also rest on runs that weren't added for it."]}}